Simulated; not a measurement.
{"conductor": "Mo (bcc)", "boundary": "Σ13 (431)[-111] symmetric tilt boundary", "disorientation_deg": 27.8, "guest": "S", "series": ["The resistance that guests add to the Σ13 (431)[-111] symmetric tilt boundary of Mo (bcc)", "The resistance that S adds to conductors' grain boundaries"], "method": "Landauer transmission at zero bias between two semi-infinite perfect crystals, from plane-wave PAW DFT in our DFT code, in r²SCAN, PBEsol and LAK (the meta-GGA of Lebeda, Aschebrock and Kümmel), all on one structure. The junction's potential comes from a slab of 79 atoms, with about 15 Å or more of each crystal, k-points that span 38 Å or more, a Gaussian smearing of 0.1 eV and no search for lower electronic states. Each crystal's potential comes from a bulk run of its own. The plane waves fade out smoothly around 450 eV in r²SCAN, 300 eV in PBEsol and 570 eV in LAK. The conductance per area, G, is averaged over the electrons' energies at 300 K, with the atoms at rest, and is summed over 1,030 inequivalent k-points in r²SCAN, which the program refined. With G₁ and G₂ the perfect crystals' ballistic conductances, the specific resistance is 1/G − (1/G₁ + 1/G₂)/2, a formula that takes the arriving electrons' directions to be randomised. 1 fΩ m² is 10⁻¹⁵ Ω m². Those sizes and methods are of the cell with 3.95 guests per nm². The clean boundary has the same cutoffs, in its own repeat.", "structure_found_by": "The clean boundary is flat, ordered and at 0 K. 2,399 trials on interatomic potentials, ranked by the learned potential PET-MAD, proposed its forms. r²SCAN relaxed the best in a periodic bicrystal, whose boundaries are about 13 Å apart, and this is the lowest that ended soundly, or the simplest that ties with it. It was then set between two perfect crystals at r²SCAN's lattice, which were held at the offset of that bicrystal's grains, and r²SCAN relaxed the 19 Å between them again, in a slab with about 7 Å or more of each. At 0.99 guests per nm², a learned potential proposed the guest's sites, r²SCAN relaxed 7 of them, and the lowest sound one was taken. Each denser cell starts from that site in a smaller repeat, with no new search, so it needn't be the lowest form at its coverage, and whether it would form wasn't calculated. Every cell was relaxed as a bicrystal with guests at one of its two boundaries, whose grains could part and slide, and then between perfect crystals as the clean one was. The guests are an ordered array, and not a random one. The dilute guest had no moment over 0.1 μB, so no cell has spin.", "tests": "On 15 ordered grain boundaries in 11 conductors, 25 Å of each crystal in the slab changed the resistance by at most 0.5%. Relaxing a region about 10 Å thicker around each of those boundaries changed its resistance by at most 2%. As a second code, SIESTA with TBtrans repeated 200 of our smaller ordered boundaries in PBEsol, on the same structures and by the same formula. Of those, 95 had a guest, and 183 were drawn at random. It gave no result on 2 more. Our DFT code's whole resistance differed from SIESTA's by a median 1.3%, and by at most 20%. In seven null tests, in which the guest was the host's own atom in a shaken supercell, the resistance came within 1.5% of the clean boundary's, and our margin for a real change is twice that. Without the refined run, what the guests add in the main method moved by a median 0.2% of the clean boundary's resistance, and by at most 3%, in 51 cells of 19 cases. A null test at copper's coherent twin was then 3.6% off, so without that run the margin is 7% at a boundary that reflects under a tenth.", "lab_check": "We found no usable measurement of what a known amount of an impurity adds to a boundary's resistance. On elemental metals' clean boundaries this method missed its lab check, as in earlier studies, since real polycrystals resisted up to several times as much.", "the_dilute_site": {"about": "In r²SCAN, PBEsol and RPBE, on r²SCAN's structures, scaled to each method's lattice, at a fixed length and at 0 K. A negative energy favours the boundary over the guest's lowest site in the bulk. In 20 tests, twice the area moved such an energy by about 0.04 eV on average (3 to 6% of the mean size), and by 0.2 eV at most. The lab check above isn't of these energies.", "sort": "an added atom", "distance_from_the_boundary's_plane_A": 0.57, "segregation_energy_eV": {"r²SCAN": -2.1, "PBEsol": -1.81, "RPBE": -1.83}}, "by_coverage": [{"guests_per_nm2": 0.99, "guests'_spacing_along_their_rows_and_between_those_A": [10.3, 9.8], "doubts": ["Some of these results are doubtful; see the notes after them."], "results": {"r²SCAN": {"specific_resistance_fOhm_m2": 0.858, "conductance_per_fOhm_m2": 0.5876, "perfect_crystal's_ballistic_conductance_per_fOhm_m2": 1.19, "percent_of_channels_reflected": 50.4, "program's_estimate_of_the_k_sum's_error_in_the_conductance_percent": 0.8}, "PBEsol": {"specific_resistance_fOhm_m2": 0.821, "conductance_per_fOhm_m2": 0.6116, "perfect_crystal's_ballistic_conductance_per_fOhm_m2": 1.23, "percent_of_channels_reflected": 50.2, "program's_estimate_of_the_k_sum's_error_in_the_conductance_percent": 0.8}, "LAK": {"specific_resistance_fOhm_m2": 0.911, "conductance_per_fOhm_m2": 0.5592, "perfect_crystal's_ballistic_conductance_per_fOhm_m2": 1.14, "percent_of_channels_reflected": 50.9, "program's_estimate_of_the_k_sum's_error_in_the_conductance_percent": 0.8}}, "clean_boundary's_specific_resistance_fOhm_m2": {"r²SCAN": 0.811, "PBEsol": 0.77, "LAK": 0.863}, "added_resistance_fOhm_m2": {"r²SCAN": 0.048, "PBEsol": 0.051, "LAK": 0.048}, "added_as_percent_of_the_clean": {"r²SCAN": 6, "PBEsol": 7, "LAK": 6}, "agreement": "All 3 methods with a value have it raise the resistance, by 6% to 7%.", "in_r²SCAN": {"guest's_neighbours_within_1.25_times_its_shortest_bonds_A": {"Mo": [2.32, 2.34, 2.35, 2.37, 2.44, 2.45, 2.56]}, "widening_over_the_clean_boundary_A": 0.11, "grains'_slide_from_the_start_A": 0.14, "largest_change_in_a_distance_under_3.5_A_from_the_start_A": 0.04, "guest's_Bader_charge_e": -1.24}, "notes_on_the_results": {"doubts": ["In r²SCAN and PBEsol and LAK this cell or the clean one lacks the second, refined self-consistent run, so their difference is less sure.", "In the transmission's longer slab r²SCAN leaves a force of 0.12 eV/Å on a relaxed atom."]}}, {"guests_per_nm2": 3.95, "guests'_spacing_along_their_rows_and_between_those_A": [2.7, 9.3], "doubts": ["Some of these results are doubtful; see the notes after them."], "results": {"r²SCAN": {"specific_resistance_fOhm_m2": 0.974, "conductance_per_fOhm_m2": 0.5496, "perfect_crystal's_ballistic_conductance_per_fOhm_m2": 1.18, "percent_of_channels_reflected": 53.5, "program's_estimate_of_the_k_sum's_error_in_the_conductance_percent": 0.8}, "PBEsol": {"specific_resistance_fOhm_m2": 0.926, "conductance_per_fOhm_m2": 0.5741, "perfect_crystal's_ballistic_conductance_per_fOhm_m2": 1.23, "percent_of_channels_reflected": 53.1, "program's_estimate_of_the_k_sum's_error_in_the_conductance_percent": 0.8}, "LAK": {"specific_resistance_fOhm_m2": 1.04, "conductance_per_fOhm_m2": 0.5213, "perfect_crystal's_ballistic_conductance_per_fOhm_m2": 1.14, "percent_of_channels_reflected": 54.1, "program's_estimate_of_the_k_sum's_error_in_the_conductance_percent": 0.7}}, "clean_boundary's_specific_resistance_fOhm_m2": {"r²SCAN": 0.811, "PBEsol": 0.77, "LAK": 0.863}, "added_resistance_fOhm_m2": {"r²SCAN": 0.163, "PBEsol": 0.155, "LAK": 0.176}, "added_as_percent_of_the_clean": {"r²SCAN": 20, "PBEsol": 20, "LAK": 20}, "agreement": "All 3 methods with a value have it raise the resistance, by 20%.", "in_r²SCAN": {"guest's_neighbours_within_1.25_times_its_shortest_bonds_A": {"Mo": [2.38, 2.38, 2.4, 2.41, 2.42, 2.49, 2.78], "S": [2.73, 2.73]}, "widening_over_the_clean_boundary_A": 0.37, "grains'_slide_from_the_start_A": 0.34, "largest_change_in_a_distance_under_3.5_A_from_the_start_A": 0.41, "guest's_Bader_charge_e": -1.09}, "notes_on_the_results": {"doubts": ["In r²SCAN and PBEsol and LAK this cell or the clean one lacks the second, refined self-consistent run, so their difference is less sure.", "In the transmission's longer slab r²SCAN leaves a force of 0.12 eV/Å on a relaxed atom."]}}], "the_boundary": {"about": "In r²SCAN, for the clean boundary in the periodic bicrystal. A bond joins atoms within 3.8 Å. An atom is disturbed if its neighbours lie, as a root mean square, over a tenth of the shortest bond from their places in either grain.", "lattice_constants_A": [3.151, 3.151, 3.151], "energy_J_m2": 1.931, "excess_volume_A3_per_A2": 0.25, "repeat's_area_A2": 25.3, "the_boundary's_plane_is": "a glide plane", "disturbed_atoms_per_nm2": 31.6, "net_bonds_missing_per_nm2": 7.9, "shortest_distances_A": {"bicrystal": {"Mo–Mo": 2.49}, "bulk": {"Mo–Mo": 2.73}}}, "structure_at_3.95_guests_per_nm2": {"guest's_place_among_the_atoms_between_counted_from_0": 15, "repeat_in_the_plane_A": [[2.7287, 0.0, 0.0], [0.9096, 9.2756, 0.0]], "lower_crystal": {"fills_the_heights_below_A": 3.217, "vectors_A": [[2.7287, 0.0, 0.0], [0.9096, 9.2756, 0.0], [-0.9096, 2.4973, 0.6179]], "atoms_A": [["Mo", 1.609, 8.219, 6.615]]}, "atoms_between_A": [["Mo", 1.617, 5.007, 3.529], ["Mo", 3.428, 7.501, 4.149], ["Mo", 1.611, 0.72, 4.756], ["Mo", 0.696, 3.22, 5.377], ["Mo", 2.519, 5.714, 6.001], ["Mo", 1.609, 8.21, 6.617], ["Mo", 2.536, 1.436, 7.217], ["Mo", 1.612, 3.949, 7.848], ["Mo", 0.7, 6.43, 8.487], ["Mo", 2.521, 8.902, 9.076], ["Mo", 0.732, 2.171, 9.65], ["Mo", 2.558, 4.688, 10.358], ["Mo", 1.538, 7.07, 11.008], ["Mo", 2.569, 0.384, 11.456], ["Mo", 1.678, 3.043, 12.087], ["S", 1.224, 0.935, 13.335], ["Mo", 2.213, 7.797, 13.415], ["Mo", 3.021, 5.293, 13.712], ["Mo", 1.103, 2.867, 14.714], ["Mo", 2.24, 0.279, 15.422], ["Mo", 1.275, 7.034, 15.828], ["Mo", 2.134, 4.638, 16.431], ["Mo", 0.339, 2.133, 17.162], ["Mo", 2.212, 8.862, 17.759], ["Mo", 3.085, 6.381, 18.329], ["Mo", 1.249, 3.905, 18.959], ["Mo", 2.179, 1.391, 19.598], ["Mo", 1.267, 8.159, 20.218], ["Mo", 2.174, 5.669, 20.822], ["Mo", 0.356, 3.182, 21.44], ["Mo", 1.283, 0.686, 22.062]], "upper_crystal": {"fills_the_heights_above_A": 22.367, "vectors_A": [[-2.7287, 0.0, 0.0], [-0.9096, -9.2756, 0.0], [0.9096, -2.4973, 0.6179]], "atoms_A": [["Mo", 1.28, 3.898, 18.969]]}}, "run_times": ["r²SCAN relaxation between two leads, in our DFT code (52 atoms): 11 s on one H200.", "r²SCAN relaxation of a bicrystal and its third vector, in our DFT code (161 atoms): 18 s on one H100.", "r²SCAN relaxation of a bicrystal and its third vector, in our DFT code (160 atoms): 113 s on 32 vCPUs (Intel Xeon).", "r²SCAN relaxation between two leads, in our DFT code, 2 runs (53 to 209 atoms): 152 to 703 s each on 32 vCPUs (AMD EPYC).", "r²SCAN transmission in our DFT code, 2 runs (79 to 313 atoms): 87 to 561 s each on one H100.", "PBEsol transmission in our DFT code, 2 runs (79 to 313 atoms): 74 to 506 s each on one H100.", "LAK transmission in our DFT code, 2 runs (79 to 313 atoms): 121 to 896 s each on one H100.", "r²SCAN transmission in our DFT code (78 atoms): 1,476 s on 32 vCPUs (AMD EPYC 9755).", "PBEsol transmission in our DFT code (78 atoms): 988 s on 32 vCPUs (AMD EPYC 9755).", "LAK transmission in our DFT code (78 atoms): 1,971 s on 32 vCPUs (AMD EPYC 9755).", "r²SCAN relaxation of a bicrystal and its third vector, in our DFT code, 2 runs (40 to 41 atoms): 51 to 151 s each on 16 vCPUs (Intel Xeon)."]}